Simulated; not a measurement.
{"step": "SiH2Cl2* → SiHCl2* + H*", "covered_by": "W*, 23 in the cell, or 18.5 a nm²", "face": "tetragonal WSi₂(112)", "about": "Part of a network of reactions for the thermal atomic layer deposition of WSi2 on itself. The slab was cut from the crystal at rev-vdW-DF2's lattice (a = 3.226, c = 7.858 Å), and is 8.4 Å thick, with its lowest 57% of atoms held and Si outermost. In rev-vdW-DF2 it had the lowest surface energy of 19 endings of 9 low-index faces that aren't polar, each in its smallest cell, at chemical potentials midway between those of the film's equilibria with its two neighbouring solids. In rev-vdW-DF2's tests of this slab with Cl, CO and an adatom, a finer k-mesh than the energies' moved an energy of adsorption by up to 0.005 eV (0.3%), a wider cell (where the site was the same) by 0.04 eV (2.4%), and more held layers by 0.09 eV (5.5%), where the percentages are of those energies' mean size. Its outer atoms shift off their symmetric places, in patterns that lie within 0.02 eV a cell of one another. The film is taken to be this form of the crystal, though it may grow in another, or be amorphous.", "method": "Plane-wave PAW DFT in our DFT code. rev-vdW-DF2 made the structures and vibrations, from starts that learned potentials proposed, and r²SCAN+rVV10, optB88-vdW and RPBE are single points on those structures. optB88-vdW is close kin to rev-vdW-DF2, so their agreement shows little. RPBE has no dispersion, so it binds large fragments too weakly, to the slab and to each other. A star marks what is adsorbed. Energies are electronic, with no zero-point energy unless they say so. PET-MAD ran with D3 dispersion. The slab is W24Si60, with its lowest 48 atoms held, in a cell of 1.24 nm² by 27.5 Å, with a dipole correction. Its k-mesh is 2×2 shifted for structures and 3×3 for energies, which are extrapolated from a Gaussian smearing of 0.2 eV. Each energy had a search for lower electronic states. rev-vdW-DF2's also tested for a magnet, and the other methods have spin only where it found one. In a bond or a structure the slab's atoms are marked (s) and the layer's (l), and z is from the slab's highest atom under the layer alone. Atoms count as bonded within 1.22 times the sum of their covalent radii plus 0.1 Å, and hollows of different stacking aren't told apart. Wavenumbers are with the slab held still, so by the reduced mass the stretch of a bond to one of its atoms is too low, by up to about half where that atom is much the lighter. The layer is held still too, so the stretch of a heavy atom's bond to one of its light atoms can be several times too low. The layer serves as the surface. Its atoms stay near their places in the lowest arrangement found in which all touch the slab, and none of the slab's moves by over about 1.8 Å. Each energy is taken against that layer alone. Whatever the equation names is added to the whole layer. Whether such a layer would form, or last at a process's temperature, isn't tested here. Each reactant and product is at its lowest found, in a cell of its own with the whole layer.", "the_layer_alone_in_rev-vdW-DF2": {"copies_by_their_bonds": {"W to 1 Si": 8, "W to 5 Si and 2 W": 5, "W to 2 Si": 4, "W to 3 Si and 1 W": 3, "W to 2 Si and 1 W": 2, "W to 5 Si and 1 W": 1}, "contacts_of_bonding_length_between_copies": {"W–W": 73}}, "search": "The learned potential PET-MAD began 18 scans and 40 guesses with the bonds half made, and refined the lowest. DFT tried 2 of its lowest paths, and a lower one may exist. Moves between sites are taken to be faster than the step.", "known_errors": ["Against 15 barriers of small molecules on Ru, Rh, Ir and NiAl, derived from measurements (three are those of functionals that match molecular beams, one of them RPBE), the mean absolute error was 0.41 eV (46% of the mean size) in rev-vdW-DF2, 0.50 (55%) in r²SCAN+rVV10, 0.35 (39%) in optB88-vdW and 0.16 (18%) in RPBE. On average rev-vdW-DF2 put the 7 from the gas 0.56 eV (77%) too low, the 5 splittings on the surface 0.29 eV (31%) too low and the 3 recombinations 0.28 eV (22%) too high. In rev-vdW-DF2, 29 differences between them of over 0.2 eV (0.87 on average) were 58% off, and 86% had the right sign. So rev-vdW-DF2 missed our pass mark (0.2 eV and 25%, with differences under 50% off and 85% right in sign). RPBE met it. Trends between faces are barely tested. No measured case had a halogen, a precursor or a large ligand, or was on Mo or a silicide.", "That check is of clean faces. Among spectators only two values were checked, water's binding among O on Ru and CO's barrier to burning among O on Rh (with 0.44 of a layer, against the measured 0.5), and the mean absolute error was 0.18 eV (20% of the mean size) in rev-vdW-DF2, 0.33 (37%) in r²SCAN+rVV10, 0.18 (21%) in optB88-vdW and 0.27 (30%) in RPBE. These are too few for a pass.", "A lower arrangement may exist. A fragment that is no step's reactant has seldom had such a start.", "Of 161 random states and tops on covered faces, a search twice as long from another seed found one lower by over 0.1 eV for 29 (18%), by 1.12 eV at most, and only a higher one for 25. It found one for 1 of the 2 that had none.", "In 14 random cases with no spin in the narrower cells, VASP's r²SCAN+rVV10 gave the saddles' heights over their two ends within 0.008 eV of this program's on average (1.0% of their mean size), and 0.04 eV at worst."], "outcome": "On the lowest proposed path DFT couldn't converge this step's saddle, so the barrier is only an estimate, which may be too high or too low. The top is no stationary point: DFT relaxed it with its reacting coordinates held where PET-MAD's path was highest, and with springs on any other bond within the adsorbate that was about to part. ", "top_above_the_reactants_eV": {"clean": {"rev-vdW-DF2": 0.25, "r²SCAN+rVV10": 0.3, "optB88-vdW": 0.33, "RPBE": 0.31}}, "top_above_the_free_molecule_eV": {"clean": {"rev-vdW-DF2": -0.13, "r²SCAN+rVV10": -0.09, "optB88-vdW": -0.13, "RPBE": 0.49}}, "in_rev-vdW-DF2": {"apart": {"SiH2Cl2*": "Cl to 1 W (×2); Si to 4 W; H to 1 W (×2)", "H*": "H to 2 W"}, "at_the_top": {"bonds_to_the_slab_Å": {"Cl1–W(l)": [2.44], "Si2–W(l)": [2.43, 2.67, 2.77, 2.8, 3.0], "H3–W(l)": [1.92], "H4–W(l)": [1.79], "Cl5–W(l)": [2.45]}, "own_bonds_Å": {"Cl1–Si2": 2.4, "Si2–H3": 1.72, "Si2–Cl5": 2.31}, "bader_charge_e": -1.17, "bader_charges_e": {"Cl1": -0.61, "Si2": 0.97, "H3": -0.54, "H4": -0.37, "Cl5": -0.62}, "work_function_eV": {"the_layer_alone": 4.53, "with_it": 4.47}, "wavenumbers_cm-1": "410i 74 90 104 121 181 208 247 287 363 655 693 931 1291 1664", "structure_Å": "Cl1 0.00 0.00 4.69; Si2 1.53 1.30 3.39; H3 2.78 0.23 3.91; H4 0.14 2.79 3.76; Cl5 2.86 2.86 4.46; W(l) -0.61 -0.54 2.39; W(l) 2.97 3.25 2.04; W(l) 3.67 -0.11 2.24; W(l) -0.01 2.97 1.98; W(l) 1.28 0.66 1.05"}}, "notes": ["SiHCl2* has no energy on this layer, as no state was found in which both stay whole.", "SiH2Cl2* is bound differently on the clean face (no bond to the slab), so the two faces' values are of unlike states.", "Past the top further bonds part, to give 2 Cl* + 2 H* + Si*, so the path doesn't end at the equation's products.", "The two faces' tops are bound in unlike ways, so their difference includes a change of path."], "doubts": ["Some of these results are doubtful; see the notes after them."], "notes_on_the_results": {"doubts": ["SiH2Cl2* moves distant atoms of the slab or the layer by up to 0.51 Å, so its energy may include a change of the face itself.", "In rev-vdW-DF2 1 of 3 starts of SiH2Cl2* didn't stay as they were. The lowest of those became 2 Cl* + 2 H* + Si*, 2.38 eV below the given state, which may be short-lived.", "On PET-MAD 87 of 112 starts of SiH2Cl2* broke up, so it may split as it lands. Its state is only the lowest that stayed whole.", "The layer itself may not last. In rev-vdW-DF2 a structure of it in which a copy rose out of contact with the slab lay 0.14 eV lower, and was set aside."]}, "run_times": ["a search for a fragment's layers with the learned potential PET-MAD (112 atoms): 5,081 s on 16 vCPUs (AMD EPYC).", "anneals by molecular dynamics, and relaxations with a learned potential, and not DFT (107 atoms): 39 s on one shared H100.", "relaxations with a learned potential, and not DFT (107 atoms): 2 s on one shared H100.", "rev-vdW-DF2 relaxation of a slab in our DFT code, 5 runs (107 atoms): 143 to 256 s each on 16 vCPUs (AMD EPYC, Intel Xeon).", "rev-vdW-DF2 single point on a slab in our DFT code, with a search for lower electronic states, 4 runs (107 to 112 atoms): 27 to 680 s each on 16 vCPUs (AMD EPYC, Intel Xeon).", "a search for a fragment's poses with the learned potential PET-MAD (112 atoms): 2,077 s on 16 vCPUs (Intel Xeon).", "a search for a step's saddles with the learned potential PET-MAD (112 atoms): 2,557 s on 16 vCPUs (AMD EPYC).", "rev-vdW-DF2 search for a saddle and its ends in our DFT code, with the learned potential PET-MAD choosing the steps (112 atoms): 6,295 s on 16 vCPUs (Intel Xeon).", "r²SCAN+rVV10 single point on a slab in our DFT code, with a search for lower electronic states, 2 runs (107 to 112 atoms): 254 to 396 s each on 16 vCPUs (Intel Xeon).", "optB88-vdW single point on a slab in our DFT code, with a search for lower electronic states, 2 runs (107 to 112 atoms): 53 to 67 s each on 16 vCPUs (AMD EPYC).", "RPBE single point on a slab in our DFT code, with a search for lower electronic states, 2 runs (107 to 112 atoms): 45 to 47 s each on 16 vCPUs (AMD EPYC).", "rev-vdW-DF2 force constants of an adsorbate by finite differences in our DFT code (112 atoms): 480 s on 16 vCPUs (AMD EPYC)."]}